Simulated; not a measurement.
{"formula": "SrLa2Rh2", "space_group": "C2/m", "property": "plasma frequency and Fermi velocity", "method": {"name": "r²SCAN", "program": "The DFT code and BoltzTraP2 26.3.1", "known_error": "In our tests on 28 metals, its plasma frequencies missed the measured ones by 13% in the median and were mostly too high, most of all in the magnets Fe and FeSn, at 1.7 and 2.6 times the measured."}, "notes": ["BoltzTraP2 interpolated the bands from 1594 irreducible k-points. The sums over the Fermi surface are at 300 K, without spin–orbit coupling. The plasma frequency is Drude's, unscreened. All electrons are taken to have one mean free path λ, which isn't calculated. Correlations that make electrons heavier are left out."], "values": {"plasma_frequency_eV": 2.35, "rms_fermi_velocity_1e5_m_per_s": 3.15, "resistivity_times_mean_free_path_1e-16_ohm_m2": 30.9, "lowest_plasma_frequency_eV": 1.84, "highest_plasma_frequency_eV": 2.58, "resistivity_times_mean_free_path_along_best_axis_1e-16_ohm_m2": 26.0, "resistivity_times_mean_free_path_along_worst_axis_1e-16_ohm_m2": 47.0}, "structure": {"cell": {"a": 15.833, "b": 4.272, "c": 9.506, "beta": 104.59}, "sites": [["Sr", "4i", 0.0315, 0, 0.2952], ["La", "4i", 0.2988, 0, 0.3665], ["La", "4i", 0.3489, 0, 0.9828], ["Rh", "4i", 0.1708, 0, 0.8232], ["Rh", "4i", 0.3254, 0, 0.684]], "relaxed_in": "r²SCAN", "starting_structure": "a calculated one from the Alexandria database"}, "ground_state": {"method": "r²SCAN", "program": "dft", "energy_above_hull_meV_per_atom": 61, "magnetic_order": "none"}, "notes_on_the_results": {"notes": ["The plasma frequency is 2.58 eV at 8° from c, 2.55 along b and 1.84 at 8° from the normal to the bc plane, with a root mean square of 2.35. On their own k-mesh, these sums have 0.66 states per eV and atom at the Fermi level.", "The resistivity times λ is 26.0 × 10⁻¹⁶ Ω m² at 17° from c, 26.7 along b and 47.0 at 17° from the normal to the bc plane, with a harmonic mean of 30.9."]}, "run_times": {"this_property": ["r²SCAN single point with band energies, 8 runs (10 atoms, 144 k-points): from 14 s (bands at 209 k-points) to 43 s (bands at 797 k-points) on 16 vCPUs (AMD EPYC), summing to 3.5 min.", "BoltzTraP2, band interpolation and Boltzmann transport, 4 runs (10 atoms, 5 bands): from 2 s (80 irreducible k-points) to 11 s (1,594 irreducible k-points) on 4 vCPUs (AMD EPYC), summing to 19 s.", "Together these used 57 vCPU-minutes."]}}